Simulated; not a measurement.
{"formula": "ScPTe", "space_group": "Pmmn", "property": "Bader charges", "method": {"name": "r²SCAN+rVV10, with Bader's analysis of the density", "program": "our DFT code", "known_error": "In our tests on over 100 crystals, our DFT code's and VASP's mean charges of an element differed by 0.01 e in the median, and by about 0.3 e at most, in perchlorates, where our DFT code's match a calculation with all the electrons."}, "notes": ["A Bader charge is not an oxidation state: in a salt it's usually smaller, and in an alloy it also counts how the atoms share the space.", "Our own script averages the atoms' charges, and gives any maximum of the density on a bond between two like atoms of a non-metal or metalloid to those atoms.", "Electrons between the atoms, as in an electride, count as an atom's unless the density has a maximum there.", "The values leave out spin–orbit coupling."], "caution": "The crystal's structure or ground state is in some doubt; see the notes after the results.", "structure": {"origin_choice": 2, "cell": {"a": 3.539, "b": 3.722, "c": 10.261}, "sites": [["Sc", "2a", 0.25, 0.25, 0.2006], ["P", "2b", 0.25, 0.75, 0.0008], ["Te", "2a", 0.25, 0.25, 0.6578]], "relaxed_in": "r²SCAN+rVV10", "starting_structure": "a calculated one from the Alexandria database"}, "values": {"mean_charges_e": {"Sc": 1.63, "P": -0.7, "Te": -0.93}, "mean_basin_volumes_Å3": {"Sc": 10.9, "P": 19.4, "Te": 37.3}}, "ground_state": {"method": "r²SCAN+rVV10", "program": "our DFT code", "energy_above_hull_meV_per_atom": 78, "magnetic_order": "none"}, "notes_on_the_results": {"notes": ["The remaining notes are on the crystal's structure and ground state.", "The crystal's relaxation began in space group P2_1/m with 6 atoms in the primitive cell, and ended within 0.03 Å of the higher symmetry of space group Pmmn.", "Started from a learned potential's guess instead, DFT relaxes the crystal into another form, with space group P2_1/m and 22.49 Å³ per atom, which is 13 meV per atom lower, and which the energy above the hull doesn't count."]}, "run_times": {"this_property": ["Our DFT code, r²SCAN+rVV10 single point with Bader charges (6 atoms, 660 k-points): 11 s on 16 vCPUs (AMD EPYC)."]}}